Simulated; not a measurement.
{"formula": "Li9Mg3(PO4)4F3", "space_group": "P6_3", "property": "orbital make-up of the electronic states", "method": {"name": "r²SCAN, with Löwdin's projections of the states", "program": "our DFT code", "known_error": "In our tests on 61 crystals, our DFT code and VASP agreed within 0.05 eV on a centre and 1 point on a share nine times in ten, but another choice of orbitals often changes a share by 10 to 60% of itself, and typically moves a centre by 0.1 eV, or by 0.3 for an early metal's d and 0.7 for a metal's p."}, "notes": ["Our DFT code projects the states on free atoms' orbitals, made orthogonal by Löwdin's method, and our own script averages over energy, so counts and shares are approximate.", "A shell's centre is the mean energy of the middle 80% of its filled states, over all its element's atoms, and its marks are the means around their 10% and 90% points. Its count includes its share of the bonds, so a formally empty shell has one too.", "What a shell has below the lowest energy that is counted, as in the 2s bands of N, O and F, is left out, so its count can be short.", "Energies are from the valence-band top, and states are counted down to −12 eV. A shell may have gaps between its marks, so its centre is a mean and needn't be a level. Weight in a distant band can pull a mark far out, and the centre too.", "The shares of the highest filled and the lowest empty state are means over any states that are degenerate with them. Those within 0.3 eV can differ, since a flatter band nearby can outweigh that state.", "The remaining notes are on the crystal's structure and ground state.", "The gap in r²SCAN is typically 20 to 30% too narrow, by our tests."], "caution": "Some of these results are doubtful; see the notes after them.", "structure": {"cell": {"a": 12.597, "c": 5.005}, "sites": [["Li", "6c", 0.0819, 0.168, 0], ["Li", "6c", 0.0872, 0.419, 0.0858], ["Li", "6c", 0.1752, 0.5649, 0.5507], ["Mg", "6c", 0.0664, 0.6406, 0.0839], ["P", "2b", "1/3", "2/3", 0.0582], ["P", "6c", 0.1524, 0.8337, 0.5979], ["O", "2b", "1/3", "2/3", 0.7485], ["O", "6c", 0.0711, 0.7154, 0.4445], ["O", "6c", 0.0846, 0.1773, 0.5988], ["O", "6c", 0.0992, 0.3803, 0.4708], ["O", "6c", 0.1648, 0.8057, 0.895], ["O", "6c", 0.2019, 0.6039, 0.1682], ["F", "6c", 0.0409, 0.5241, 0.7749]], "relaxed_in": "r²SCAN", "starting_structure": "a calculated one from the Materials Project"}, "values": {"filled_shells": {"P 3p": {"electrons_per_atom": 1.1, "centre_eV": -4.79, "lower_mark_eV": -5.5, "upper_mark_eV": -2.9}, "O 2p": {"electrons_per_atom": 5.2, "centre_eV": -2.46, "lower_mark_eV": -5.6, "upper_mark_eV": -0.4}, "F 2p": {"electrons_per_atom": 5.8, "centre_eV": -3.1, "lower_mark_eV": -4.5, "upper_mark_eV": -1.9}}, "shares_within_0.3_eV_of_the_valence_band_top_percent": {"O 2p": 98, "F 2p": 1, "the rest": 1}, "shares_within_0.3_eV_of_the_conduction_band_bottom_percent": {"O 2p": 3, "the rest": 97}, "shares_of_the_highest_filled_state_percent": {"O 2p": 98, "F 2p": 1, "the rest": 1}, "shares_of_the_lowest_empty_state_percent": {"O 2p": 1, "the rest": 99}}, "ground_state": {"method": "r²SCAN", "program": "our DFT code", "energy_above_hull_meV_per_atom": 8, "magnetic_order": "none"}, "notes_on_the_results": {"notes": ["The rest of the states lies in shells that aren't named, such as most elements' outer s, or in no orbital, as between the atoms. At the conduction-band bottom it is so large that the named shells are a poor description. Most metals' empty p shells aren't projected on, so their neighbours' counts and shares take in part of that weight."]}, "run_times": {"this_property": ["Our DFT code, r²SCAN single point with density of states (70 atoms, 45 k-points, 275-point k-mesh for the density of states): 2.4 min on 16 vCPUs (AMD EPYC)."]}}